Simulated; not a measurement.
{"formula": "Mn3Pd12Ge", "space_group": "P4/mmm", "property": "Bader charges", "method": {"name": "r²SCAN, with Bader's analysis of the density", "program": "our DFT code", "known_error": "In our tests on over 100 crystals, our DFT code's and VASP's mean charges of an element differed by 0.01 e in the median, and by about 0.3 e at most, in perchlorates, where our DFT code's match a calculation with all the electrons."}, "notes": ["Sites are numbered by element in the order of the structure's list, and are given only where an element's atoms differ by 0.05 e or more.", "A Bader charge is not an oxidation state: in a salt it's usually smaller, and in an alloy it also counts how the atoms share the space.", "Our own script averages the atoms' charges, and gives any maximum of the density on a bond between two like atoms of a non-metal or metalloid to those atoms.", "Electrons between the atoms, as in an electride, count as an atom's unless the density has a maximum there.", "The remaining notes are on the crystal's structure and ground state.", "r²SCAN can give a metal moments that are too large, or that the real one lacks, and can choose the wrong order."], "caution": "The crystal's structure or ground state is in some doubt; see the notes after the results.", "values": {"mean_charges_e": {"Mn": 0.97, "Pd": -0.28, "Ge": 0.49}, "charges_of_unlike_sites_e": {"Pd1": -0.32, "Pd2": -0.16, "Pd3": -0.32, "Pd4": -0.32, "Pd5": -0.24}, "mean_basin_volumes_Å3": {"Mn": 10.9, "Pd": 15.9, "Ge": 13.4}}, "structure": {"cell": {"a": 3.906, "c": 15.553}, "sites": [["Mn", "1a", 0, 0, 0], ["Mn", "2g", 0, 0, 0.2504], ["Pd", "1c", 0.5, 0.5, 0], ["Pd", "1d", 0.5, 0.5, 0.5], ["Pd", "2h", 0.5, 0.5, 0.251], ["Pd", "4i", 0, 0.5, 0.1252], ["Pd", "4i", 0, 0.5, 0.3769], ["Ge", "1b", 0, 0, 0.5]], "relaxed_in": "r²SCAN", "starting_structure": "a calculated one from the Alexandria database"}, "ground_state": {"method": "r²SCAN", "program": "our DFT code", "energy_above_hull_meV_per_atom": 29, "magnetic_order": "ferromagnetic", "kind_of_order_is_decided_in_this_method": false}, "notes_on_the_results": {"notes": ["The remaining notes are on the crystal's structure and ground state.", "The magnetic order is undecided, since the lowest states are too close to rank with confidence."]}, "run_times": {"this_property": ["Our DFT code, r²SCAN single point with Bader charges (16 atoms, 1,152 k-points, spin-polarised): 1.9 min on 16 vCPUs (AMD EPYC)."]}}